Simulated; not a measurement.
{"series": "on bare anatase TiO₂(101): HfL₄ dissociates at its bond to L", "what_changes": "the ligand L", "about": "These values are gathered from the members' own records, and the series may have further members that aren't given here. A pair of members is compared in the methods that have both. The methods disagree on it if two put it in opposite orders, each by more than any stated margin, and it's otherwise too close to tell if one is within that margin. Signs are counted likewise. A percentage is null where the mean size is within the margin. Agreement between methods doesn't show that they're right.", "quantities": [{"quantity": "the largest rise on the whole way from the reactants to the products, any desorption included, in eV", "methods_and_checks": ["Plane-wave PAW DFT on slabs in the DFT code, with no zero-point terms. A learned potential proposed the structures, r²SCAN+rVV10 converged them, and any other method is a single point on those. This sort of step missed our check against measurements. Against 2 measured activation energies of water's and methanol's sticking on Si(001), with zero-point terms added, r²SCAN+rVV10 was off by 0.45 eV on average (123% of their mean size), and too low in each. On the same structures the error was 0.27 eV (74%) in HSE06-D3(BJ), 0.33 eV (92%) in rev-vdW-DF2, 0.15 eV (40%) in RPBE. An apparent activation energy of sticking is only a rough measure of the saddle's energy from the gas. No precursor was checked. RPBE has no dispersion term, so can put a state that dispersion binds, as it does a large adsorbed molecule, far too high. The methods' agreement is therefore also counted without it."], "members": [{"member": "Cl", "note": "Its own record lists a doubt.", "r²SCAN+rVV10": 1.01, "HSE06-D3(BJ)": 1.03, "rev-vdW-DF2": 0.84, "RPBE": 0.37, "ωB97M-V": 1.04}, {"member": "NMe₂", "note": "No saddle was found. Its own record lists a doubt.", "r²SCAN+rVV10": 0.16, "HSE06-D3(BJ)": 0.18, "rev-vdW-DF2": 0.13, "RPBE": 0.55}], "agreement": {"margin": 0.03, "all methods but RPBE": {"on_each_member's_sign": {"agree": 2, "disagree": 0}, "on_each_pair's_order": {"agree": 1, "disagree": 0}}, "all methods": {"on_each_member's_sign": {"agree": 2, "disagree": 0}, "on_each_pair's_order": {"agree": 0, "disagree": 1}}, "HSE06-D3(BJ) against r²SCAN+rVV10": {"on_each_member's_sign": {"agree": 2, "disagree": 0}, "on_each_pair's_order": {"agree": 1, "disagree": 0}, "mean_difference": 0.02, "mean_absolute_difference_as_percent_of_the_mean_size": 3.4, "mean_absolute_difference_in_changes_between_members_as_percent_of_their_mean_size": 0.0}, "rev-vdW-DF2 against r²SCAN+rVV10": {"on_each_member's_sign": {"agree": 2, "disagree": 0}, "on_each_pair's_order": {"agree": 1, "disagree": 0}, "mean_difference": -0.1, "mean_absolute_difference_as_percent_of_the_mean_size": 17.1, "mean_absolute_difference_in_changes_between_members_as_percent_of_their_mean_size": 16.5}, "RPBE against r²SCAN+rVV10": {"on_each_member's_sign": {"agree": 2, "disagree": 0}, "on_each_pair's_order": {"agree": 0, "disagree": 1}, "mean_difference": -0.125, "mean_absolute_difference_as_percent_of_the_mean_size": 88.0, "mean_absolute_difference_in_changes_between_members_as_percent_of_their_mean_size": 121.2}}}, {"quantity": "the adsorption energy, in eV", "methods_and_checks": ["Plane-wave PAW DFT on slabs in the DFT code, with no zero-point terms. A learned potential proposed the structures, r²SCAN+rVV10 converged them, and any other method is a single point on those. This sort of step missed our check against measurements. Against 2 measured activation energies of water's and methanol's sticking on Si(001), with zero-point terms added, r²SCAN+rVV10 was off by 0.45 eV on average (123% of their mean size), and too low in each. On the same structures the error was 0.27 eV (74%) in HSE06-D3(BJ), 0.33 eV (92%) in rev-vdW-DF2, 0.15 eV (40%) in RPBE. An apparent activation energy of sticking is only a rough measure of the saddle's energy from the gas. No precursor was checked. RPBE has no dispersion term, so can put a state that dispersion binds, as it does a large adsorbed molecule, far too high. The methods' agreement is therefore also counted without it."], "members": [{"member": "Cl", "note": "Its own record lists a doubt.", "r²SCAN+rVV10": -2.64, "HSE06-D3(BJ)": -2.9, "rev-vdW-DF2": -2.09, "RPBE": -0.19, "ωB97M-V": -2.72}, {"member": "NMe₂", "note": "Its own record lists a doubt.", "r²SCAN+rVV10": -3.65, "HSE06-D3(BJ)": -3.82, "rev-vdW-DF2": -2.94, "RPBE": 0.48}], "agreement": {"margin": 0.03, "all methods but RPBE": {"on_each_member's_sign": {"agree": 2, "disagree": 0}, "on_each_pair's_order": {"agree": 1, "disagree": 0}}, "all methods": {"on_each_member's_sign": {"agree": 1, "disagree": 1}, "on_each_pair's_order": {"agree": 0, "disagree": 1}}, "HSE06-D3(BJ) against r²SCAN+rVV10": {"on_each_member's_sign": {"agree": 2, "disagree": 0}, "on_each_pair's_order": {"agree": 1, "disagree": 0}, "mean_difference": -0.215, "mean_absolute_difference_as_percent_of_the_mean_size": 6.8, "mean_absolute_difference_in_changes_between_members_as_percent_of_their_mean_size": 8.9}, "rev-vdW-DF2 against r²SCAN+rVV10": {"on_each_member's_sign": {"agree": 2, "disagree": 0}, "on_each_pair's_order": {"agree": 1, "disagree": 0}, "mean_difference": 0.63, "mean_absolute_difference_as_percent_of_the_mean_size": 20.0, "mean_absolute_difference_in_changes_between_members_as_percent_of_their_mean_size": 15.8}, "RPBE against r²SCAN+rVV10": {"on_each_member's_sign": {"agree": 1, "disagree": 1}, "on_each_pair's_order": {"agree": 0, "disagree": 1}, "mean_difference": 3.29, "mean_absolute_difference_as_percent_of_the_mean_size": 104.6, "mean_absolute_difference_in_changes_between_members_as_percent_of_their_mean_size": 166.3}}}, {"quantity": "the reaction energy, in eV", "methods_and_checks": ["Plane-wave PAW DFT on slabs in the DFT code, with no zero-point terms. A learned potential proposed the structures, r²SCAN+rVV10 converged them, and any other method is a single point on those. This sort of step missed our check against measurements. Against 2 measured activation energies of water's and methanol's sticking on Si(001), with zero-point terms added, r²SCAN+rVV10 was off by 0.45 eV on average (123% of their mean size), and too low in each. On the same structures the error was 0.27 eV (74%) in HSE06-D3(BJ), 0.33 eV (92%) in rev-vdW-DF2, 0.15 eV (40%) in RPBE. An apparent activation energy of sticking is only a rough measure of the saddle's energy from the gas. No precursor was checked. RPBE has no dispersion term, so can put a state that dispersion binds, as it does a large adsorbed molecule, far too high. The methods' agreement is therefore also counted without it."], "members": [{"member": "Cl", "note": "Its own record lists a doubt. In RPBE another of its products lies lower.", "r²SCAN+rVV10": -2.17, "HSE06-D3(BJ)": -2.39, "rev-vdW-DF2": -1.69, "RPBE": 0.04, "ωB97M-V": -2.22}, {"member": "NMe₂", "note": "Its own record lists a doubt.", "r²SCAN+rVV10": -3.58, "HSE06-D3(BJ)": -3.81, "rev-vdW-DF2": -2.87, "RPBE": 0.5}], "agreement": {"margin": 0.03, "all methods but RPBE": {"on_each_member's_sign": {"agree": 2, "disagree": 0}, "on_each_pair's_order": {"agree": 1, "disagree": 0}}, "all methods": {"on_each_member's_sign": {"agree": 0, "disagree": 2}, "on_each_pair's_order": {"agree": 0, "disagree": 1}}, "HSE06-D3(BJ) against r²SCAN+rVV10": {"on_each_member's_sign": {"agree": 2, "disagree": 0}, "on_each_pair's_order": {"agree": 1, "disagree": 0}, "mean_difference": -0.225, "mean_absolute_difference_as_percent_of_the_mean_size": 7.8, "mean_absolute_difference_in_changes_between_members_as_percent_of_their_mean_size": 0.7}, "rev-vdW-DF2 against r²SCAN+rVV10": {"on_each_member's_sign": {"agree": 2, "disagree": 0}, "on_each_pair's_order": {"agree": 1, "disagree": 0}, "mean_difference": 0.595, "mean_absolute_difference_as_percent_of_the_mean_size": 20.7, "mean_absolute_difference_in_changes_between_members_as_percent_of_their_mean_size": 16.3}, "RPBE against r²SCAN+rVV10": {"on_each_member's_sign": {"agree": 0, "disagree": 2}, "on_each_pair's_order": {"agree": 0, "disagree": 1}, "mean_difference": 3.15, "mean_absolute_difference_as_percent_of_the_mean_size": 109.4, "mean_absolute_difference_in_changes_between_members_as_percent_of_their_mean_size": 132.6}}}]}